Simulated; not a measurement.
{"formula": "Y6UO12", "space_group": "R-3", "property": "dielectric response", "method": {"name": "r²SCAN perturbation theory, at 0 K", "program": "dft", "known_error": "In our tests against measurements, in r²SCAN, electronic permittivities under 5, in transition metals' compounds, were typically 10% off (4 crystals), and static ones under 20 were 4% off (85, mostly measured at room temperature), but no tested crystal had Pa or a heavier actinide."}, "notes": ["The indices and the reflectance, at normal incidence, hold well below the gap and above the vibrations, and the polarisability is by Clausius and Mossotti's relation. A single permittivity is a mean over directions, and the single index and the reflectance follow from the mean electronic permittivity. The principal indices are listed lowest first, and the birefringence is their spread.", "Tensors have x along a and y in the plane of a and b, and a Born tensor is that of the atom at its site's listed position, with a row for each direction of the field. An element's sites are numbered in the structure's order.", "The listed frequencies are harmonic, at Γ and transverse, with each degenerate set given once. Stability away from Γ wasn't calculated.", "The values leave out spin–orbit coupling.", "The remaining notes are on the crystal's structure and ground state.", "Where empty 5f levels set the gap, that in r²SCAN can be far narrower than a hybrid functional's, and we haven't tested it against measurement.", "With spin–orbit coupling a gap in r²SCAN is usually too narrow, so it needn't be nearer the real one than the gap without."], "values": {"static_permittivity": 15.1, "electronic_permittivity": 4.15, "ionic_permittivity": 10.9, "refractive_index": 2.04, "principal_refractive_indices": [1.995, 2.056, 2.056], "birefringence": 0.061, "reflectance_below_the_gap": 0.116, "electronic_polarisability_Å3_per_formula_unit": 32.7, "static_permittivity_tensor": [[15.5, 0, 0], [0, 15.5, 0], [0, 0, 14.1]], "electronic_permittivity_tensor": [[4.23, 0, 0], [0, 4.23, 0], [0, 0, 3.98]], "born_charges_e": [{"site": "Y", "mean": 3.84, "tensor": [[3.96, 0.29, -0.31], [0.18, 3.76, -0.21], [-0.4, 0.22, 3.8]]}, {"site": "U", "mean": 5.71, "tensor": [[6.22, -0.22, 0], [0.22, 6.22, 0], [0, 0, 4.68]]}, {"site": "O1", "mean": -2.52, "tensor": [[-2.74, -0.28, -0.11], [-0.2, -2.52, 0.14], [-0.02, -0.01, -2.3]]}, {"site": "O2", "mean": -2.27, "tensor": [[-1.76, 0.72, -0.33], [0.68, -2.78, 0.93], [-0.35, 0.92, -2.28]]}], "infrared_active_frequencies_cm-1": [123, 129, 142, 169, 221, 229, 255, 261, 329, 338, 363, 364, 397, 403, 481, 515, 564, 565], "permittivity_that_each_adds": [1.49, 0.4, 0.0, 0.96, 0.42, 0.35, 0.01, 0.85, 0.91, 2.08, 0.83, 0.46, 0.24, 1.26, 0.07, 0.28, 0.19, 0.1], "other_optical_frequencies_cm-1": [115, 150, 161, 162, 198, 217, 281, 281, 319, 333, 371, 372, 392, 445, 501, 503, 611, 729], "highest_polar_longitudinal_frequency_cm-1": 670}, "structure": {"cell": {"a": 9.945, "c": 9.373}, "sites": [["Y", "18f", 0.0376, 0.2511, 0.6417], ["U", "3a", 0, 0, 0], ["O", "18f", 0.03, 0.2205, 0.3978], ["O", "18f", 0.0358, 0.1958, 0.887]], "relaxed_in": "r²SCAN", "starting_structure": "a calculated one from the Materials Project"}, "ground_state": {"method": "r²SCAN", "program": "dft", "energy_above_hull_meV_per_atom": 0, "magnetic_order": "none"}, "notes_on_the_results": {"notes": ["Of the 10.9 that the ions add to the mean permittivity, 2.08 comes from the vibration at 338 cm⁻¹ (kinetic energy 89% O), 1.49 from that at 123 cm⁻¹ (44% Y, 35% U and 21% O) and 1.26 from that at 403 cm⁻¹ (91% O). The polar vibrations' mean frequency, weighted by what each adds and taken over inverse squares, is 217 cm⁻¹.", "The lowest optical vibration's kinetic energy is 85% Y and 15% O, and the highest one's 100% O.", "The structure's symmetry forbids piezoelectricity."]}, "run_times": {"this_property": ["r²SCAN DFPT Γ-point phonons, permittivity and Born charges with their ground state (19 atoms, 4×4×4 k-mesh, 4×4×4 k-mesh for the field's response in a reduced basis): 7.4 min on 16 vCPUs (AMD EPYC)."]}}